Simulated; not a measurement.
{"film": "amorphous Ga–Zn oxide (Ga:Zn = 2:1)", "defect": "an oxygen vacancy", "method": "Plane-wave PAW DFT in VASP 6.6.1, with the potentials In_d, Ga_d_GW, Zn, O and H, at 450 eV, in a periodic amorphous cell of about 72 metal atoms, made self-consistent at the one k-point (¼, ¼, ¼). Each run begins with a rough one in PBEsol, which in a charged cell gives a BRMIX warning, as it starts from neutral atoms. Every run is a single point at a structure that r²SCAN relaxed in our DFT code, in a cell that a learned potential had quenched. A defect's structure is a minimum from a search about one site. It needn't be the lowest there, nor its charge the stable one. The cell has one defect for about 100 O, and a uniform background cancels any charge. Its O are matched to the perfect film's by the least movement, which also names any vacant site, and a distance from the defect is from the nearest of that site and its H. r²SCAN and LAK are meta-GGAs, and HSE06 is a screened hybrid. A shift is a core electron's binding energy, as XPS sees it, less its element's mean in the perfect cell. An initial-state shift has no hole, and is that of the depth of r²SCAN's 1s level, for the metals too. A shift with the hole comes from the cost in total energy of taking an electron from one atom's O 1s, In 3d, Ga 2p or Zn 2p shell and out of the cell, while the valence electrons relax, without spin, and the atoms and the other core electrons are held. That cost less the 1s level's depth is set against its mean over eight O, or two atoms of that metal, drawn at random from the perfect cell, and the difference is added to the initial-state shift. A defect's cell is aligned with the perfect one on the levels of the half of the atoms that lie furthest from the defect. The atoms described are any hydroxyl's O, the nearest metal to any H on metal and, where electrons are trapped, the nearby metal or pair of metals whose spheres gain most s electrons in r²SCAN. Beside an H, those must also match the metals that hold the electrons in our DFT code. If that leaves no O or no metal, the most changed one is added, which is that within 4 Å whose 1s level the defect moves most, up or down. In, Ga and Zn count as bonded to O within 2.65, 2.35 and 2.5 Å, and to H within 2.45, 2.2 and 2.25, and H to O within 1.3.", "film's_making": "The film is modelled by 8 cubic, periodic and stoichiometric cells of 168 atoms, with no surface and no hydrogen of their own. A learned potential cooled each from a melt, at 10 K/ps from 1,900 to 700 K, at no pressure. r²SCAN relaxed the cells to zero pressure, though a cube keeps a shear stress of about 1 GPa, and aged them: it put a vacancy (neutral, and +2) or a proton at each O, or a hydride beside each metal atom, relaxed, undid that and relaxed again, and kept any form that was over 0.04 eV lower with no O–O or metal–metal bond. A wider search can still find lower ones. A sputtered or ALD film isn't made so, and its structure may differ.", "known_errors": "An initial-state shift can have the wrong sign beside a defect: in our first 450 or so defects, r²SCAN's hole added 0.4 to 1.0 eV at a hydroxyl, and took 0.3 to 1.0 eV from a metal with trapped electrons, 0.2 ± 0.1 from a hydride's metal and 0.1 ± 0.2 from an O beside a vacancy. Beside a charged defect that was alone, with no free carriers, the shifts would be roughly 0.2 eV higher for each positive charge and lower for each negative one, which can be 100% of them, and that isn't added. The few drawn atoms leave the zero of the shifts with a hole unsure by about 0.04 eV, or 8% of a shift of 0.5 eV. In five defects' cells, a cutoff of 600 eV or four k-points moved r²SCAN's shifts by at most 0.01 eV, or 2% of their mean size. Between gases, such shifts were within about 5% of those of PySCF with all electrons, though each metal had only two or three gases. No larger cell was tried, and no second code has repeated a film.", "lab_check": "Against hydroxyls' measured O 1s shifts in eight crystalline hydroxides and oxyhydroxides, r²SCAN's were 14% (0.16 eV) off on average, mostly too small, which passes our bar of 25%. LAK's and HSE06's were 12% off. In amorphous InGaZnO₄, ZnGa₂O₄ and ZnAl₂O₄, seven separations of O 1s from a metal's line, less the same in that metal's own oxide, were 92% (0.23 eV) off in r²SCAN, which misses that bar, though the sources themselves scatter by 0.1 to 0.3 eV. The shifts of metal–metal bonds in GaSe and InSe had the right sign and were 33% too small, but are too few for a test. No shift at a vacancy or a hydride was checked.", "series": "XPS shifts: oxygen vacancies in amorphous Ga–Zn oxide (Ga:Zn = 2:1)", "cell": {"name": "cell 7, site 136", "atoms_with_no_defect": "Ga48 Zn24 O96", "side_Å": 12.9, "film's_density_g/cm³": 5.08}, "charge": "0", "metals_about_the_vacant_site_in_the_perfect_film": "Ga2Zn", "atoms_within_4_Å_of_the_defect_or_described_below,_by_their_numbers_in_this_cell,_xyz_in_Å": "the vacant site: 0.00 0.00 0.00; Ga 24: 1.08 -0.73 0.57; Ga 33: 0.69 0.40 -1.55; O 109: -2.22 0.34 0.11; Zn 66: -1.23 1.46 1.36; O 124: -0.09 2.53 0.11; O 142: 1.04 -2.47 -0.39; O 73: 0.65 -1.36 2.29; O 153: -0.86 0.91 -2.56; O 76: 2.82 0.22 0.98; Ga 47: -2.37 1.19 -1.52; O 160: 2.03 1.68 -1.61; Ga 20: -2.80 -1.36 0.46; O 131: 0.35 1.84 2.56; O 165: 1.33 -0.84 -2.80; Ga 32: 3.03 1.77 -0.10; O 129: -1.88 -2.54 1.54; Ga 0: -1.06 -1.50 3.01; O 80: -2.71 -2.03 -1.24; Ga 15: 1.16 -2.56 -2.28; Ga 12: 0.95 3.20 1.44; O 146: -2.38 -0.23 2.88; Zn 56: -0.62 3.62 -1.39", "atoms": [{"line": "O 1s of atom 109", "is": "the most changed O within 4 Å", "neighbours_(and_how_many_O_each_metal_has)": "Ga at 1.83 Å (4 O), Ga at 1.84 Å (4 O), Zn at 1.94 Å (4 O)", "from_the_defect_Å": 2.25, "in_the_perfect_film": "Ga at 1.82 Å (4 O), Ga at 1.83 Å (4 O), Zn at 2.01 Å (5 O)", "moved_from_there_Å": 0.43, "initial-state_shift_in_r²SCAN_eV": 0.31, "of_which_the_change_from_the_perfect_film_eV": 0.45, "shift_with_the_hole_eV": {"r²SCAN": 0.31, "LAK": 0.32, "HSE06": 0.31}}, {"line": "Ga 2p of atom 24", "is": "a metal with a share of the trapped electrons", "neighbours": "O at 1.88, 1.98 and 2.03 Å; nearest metal Ga at 2.43 Å", "from_the_defect_Å": 1.42, "in_the_perfect_film": "O at 1.80, 1.84, 1.89 and 1.90 Å; nearest metal Ga at 2.97 Å", "moved_from_there_Å": 0.39, "s_electrons_gained_in_r²SCAN": 0.13, "initial-state_shift_in_r²SCAN_eV": 0.41, "of_which_the_change_from_the_perfect_film_eV": 0.29, "shift_with_the_hole_eV": {"r²SCAN": 0.0, "LAK": 0.05, "HSE06": -0.01}}, {"line": "Ga 2p of atom 33", "is": "a metal with a share of the trapped electrons", "neighbours": "O at 1.86, 1.87 and 1.92 Å; nearest metal Ga at 2.43 Å", "from_the_defect_Å": 1.75, "in_the_perfect_film": "O at 1.83, 1.84, 1.85 and 1.88 Å; nearest metal Ga at 2.97 Å", "moved_from_there_Å": 0.2, "s_electrons_gained_in_r²SCAN": 0.07, "initial-state_shift_in_r²SCAN_eV": -0.19, "of_which_the_change_from_the_perfect_film_eV": 0.14, "shift_with_the_hole_eV": {"r²SCAN": -0.61, "LAK": -0.62, "HSE06": -0.68}}], "other_atoms_within_4_Å": {"columns": "the atom (and its neighbours), its distance from the defect in Å, its initial-state shift in r²SCAN, and the change in that from the perfect film, in eV", "rows": ["Zn 66 (4 O, was 5 O) 2.34 -0.15 0.52", "O 124 (GaZn2) 2.53 -1.03 0.35", "O 142 (Ga3) 2.71 0.27 -0.09", "O 73 (Ga2Zn) 2.74 0.42 0.08", "O 153 (Ga3) 2.85 0.45 -0.03", "O 76 (Ga3) 3.00 0.45 -0.24", "Ga 47 (4 O) 3.06 0.20 0.12", "O 160 (Ga2Zn) 3.09 -0.39 -0.15", "Ga 20 (4 O) 3.15 0.35 0.09", "O 131 (Ga2Zn) 3.17 -0.44 0.20", "O 165 (Ga2Zn) 3.21 -0.68 -0.15", "Ga 32 (4 O) 3.51 -0.22 -0.10", "O 129 (Ga3) 3.51 0.62 0.04", "Ga 0 (4 O) 3.52 0.36 0.04", "O 80 (Ga2Zn) 3.61 0.35 0.09", "Ga 15 (4 O) 3.62 -0.31 -0.17", "Ga 12 (4 O) 3.63 -0.32 0.19", "O 146 (Ga2) 3.75 0.16 0.14", "Zn 56 (4 O) 3.93 -0.58 0.01"]}, "initial-state_shifts_in_r²SCAN_of_the_cell's_95_O": {"mean_change_from_the_perfect_film_of_the_12_within_4_Å_eV": 0.06, "greatest_eV": {"here": 1.17, "at_the_same_sites_in_the_perfect_film": 1.2}, "number_over_+0.8_eV": {"here": 6, "at_the_same_sites_in_the_perfect_film": 4}}, "mean_seconds_for_one_hole_on_16_vCPUs,_with_the_last_two_starting_from_r²SCAN's_orbitals": {"the start in PBEsol": 287, "r²SCAN": 335, "LAK": 359, "HSE06": 3002}, "run_times": ["r²SCAN ground state, with core levels and field gradients, in VASP, 2 runs (167 to 168 atoms): 457 to 568 s each on 16 vCPUs (AMD EPYC).", "single points with a core hole in r²SCAN, then LAK, then HSE06, in VASP, 3 runs (167 atoms): 3,571 to 4,432 s each on 16 vCPUs (AMD EPYC).", "LAK ground state, with core levels and field gradients, in VASP (167 atoms): 414 s on 16 vCPUs (Intel Xeon).", "HSE06 ground state, with core levels and field gradients, in VASP (167 atoms): 2,617 s on 16 vCPUs (Intel Xeon)."]}